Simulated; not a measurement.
{"formula": "Lu3ScO6", "space_group": "R-3", "property": "point defect", "of": {"defect": "Cl on O's site", "site": ["O", "18f", 0.0258, 0.2112, 0.4024]}, "method": {"name": "r²SCAN supercell at one k-point, searched from several starting structures in PBEsol, corrected for its size, and set against HSE06's band edges", "program": "VASP 6.6.1, with our DFT code for the band edges and the permittivity, and pydefect 0.10.1 for the correction"}, "notes": ["Charges from +1 to −1 were calculated, in a supercell of 80 atoms whose images lie 10.8 Å apart. There, at one mean-value k-point, away from Γ, VASP relaxed twelve defect structures with PBEsol, and then, with r²SCAN, the best at each charge that the defect held. A relaxation stops, often at its first step in the second functional, once it is predicted to gain under 4 meV more in the first or 8 meV in the second, and that gain is counted. One that runs out of steps may have up to 50 meV left. The size correction (after Kumagai and Oba) uses a static permittivity of 11.4 to 13.1 by axis. Of two sites it is on the one that is lowest at a charge of +1, by 0.87 eV in PBEsol. Its other charges were started only there, and on another site its levels may differ.", "The remaining notes are on the crystal's structure and ground state.", "The gap in r²SCAN is typically 20 to 30% too narrow, by our tests."], "caution": "Some of these results are doubtful; see the notes after them.", "values": {"host_band_gap_eV": 5.95, "stable_charges": [1, 0, -1], "transition_levels": [{"charges": "+1/0", "above_valence_band_eV": 4.97, "below_conduction_band_eV": 0.98, "kind": "electron localised at the defect"}, {"charges": "0/-1", "above_valence_band_eV": null, "below_conduction_band_eV": null}], "formation_energy_with_fermi_level_at_valence_band_top_eV": {"+1": -2.89, "0": 2.08, "-1": 7.77}, "formation_energy_with_fermi_level_in_mid_gap_eV": 0.08, "growth_for_these_energies": {"favours_the_defect": "most", "chemical_potentials_from_elements_at_0_K_eV": {"Cl": -3.72, "O": -6.43}, "in_equilibrium_with": ["elemental Sc", "solid LuOCl (structure by analogy)"]}, "unpaired_electrons": {"+1": 0, "0": 1, "-1": 0}, "capture_of_a_carrier": {"charge_before": 0, "captures": "hole", "zero_phonon_line_eV": 4.97, "relaxation_energy_eV": 1.11, "mean_phonon_energy_meV": 51, "huang_rhys_factor": 21.6, "classical_barrier_to_nonradiative_capture_eV": 3.34, "emission_peak_if_radiative_eV": 3.86, "emission_width_at_300_K_eV": 0.65}}, "structure": {"cell": {"a": 9.266, "c": 10.786}, "sites": [["Lu", "18f", 0.0411, 0.2666, 0.2062], ["Sc", "3a", 0, 0, 0], ["Sc", "3b", 0, 0, 0.5], ["O", "18f", 0.0258, 0.2112, 0.4024], ["O", "18f", 0.0279, 0.1865, 0.8771]], "relaxed_in": "r²SCAN", "starting_structure": "a guess, made by putting other elements into another crystal's structure, and relaxing or resizing it with learned potentials"}, "ground_state": {"method": "r²SCAN", "program": "our DFT code", "energy_above_hull_meV_per_atom": 0, "magnetic_order": "none"}, "notes_on_the_results": {"notes": ["Aligned by the mean electrostatic potential, HSE06's valence-band top lies 0.88 eV below r²SCAN's, and its conduction-band bottom 0.29 eV above r²SCAN's, whose gap is 4.78 eV with the supercell's settings. Unless it is said below, a deep level stays put while those edges move, so its depth changes by that edge's shift.", "At the level (+1/0) the electron is localised on a single Sc (one with 1 Cl and 5 O neighbours). Its energy is taken from the orbital that it fills, in the distorted cell with that orbital empty, since r²SCAN would spread it out, and moves with the conduction-band bottom from r²SCAN to HSE06. The level (0/−1) isn't settled, since if the localised electron comes out too deep, it comes out too near the conduction band. The crossing (+1/−1) doesn't depend on that, and lies 5.33 eV above the valence-band top.", "At a charge of +1, it has 1 Sc at 2.49 Å, 3 Lu at 2.51 to 2.76 Å and 4 O at 2.89 to 3.01 Å, where O had 1 Sc at 2.13 Å, 3 Lu at 2.16 to 2.29 Å and 3 O at 2.80 to 3.20 Å, and lies 0.5 Å off the site. At a charge of −1, it has 3 Lu at 2.56 to 2.74 Å, 1 Sc at 2.58 Å and 7 O at 2.87 to 3.12 Å, where O had 1 Sc at 2.13 Å, 3 Lu at 2.16 to 2.29 Å and 6 O at 2.80 to 3.20 Å, and lies 0.4 Å off the site. At a charge of 0 the defect has the localised electron. 59% of its orbital is on one Sc, with 13% in all on two Lu nearby. The Sc's 5 bonds to O, of 1.98 to 2.14 Å, lengthen by between 0.01 and 0.15 Å, and its bond to Cl, of 2.49 Å, lengthens by 0.05 Å. The Sc moves 0.19 Å relative to those neighbours.", "At a charge of 0 the defect can capture a hole from the valence-band top, which frees 4.97 eV. The atoms then move, by 3.0 amu^½ Å in mass-weighted distance, and give 1.11 eV to phonons, so the emission peaks at 3.86 eV. Of that relaxation, 0.29 eV is the correction for the cell's size, mostly for the ions' polarisation beyond it. The motion and its forces are only those within the cell. By the forces that set off that motion, the phonons' mean energy is 51 meV, and so the Huang–Rhys factor is 22. That makes the band 0.56 eV wide at half its height in the cold, and 0.65 eV at 300 K. The two states' parabolas cross 3.3 eV up, which is the classical barrier to capture without light. Any error in HSE06's gap passes into these energies. Stiff modes rule the phonons' mean energy, so the Huang–Rhys factor is a lower bound. In our tests in GaN, this method's emission peaks were 0.15 to 0.9 eV too low.", "By this method an electron also traps itself in the perfect crystal, by 0.33 eV, so no more than the rest of its depth binds it to the defect.", "These numbers aren't settled, and are only for information. Counted from the valence-band top, the runs put the level (0/−1) at 5.70 eV.", "Cl₂ and O₂ are taken as no richer than at 1000 K and 1 bar, and all else is at 0 K. With the Fermi level less than 2.89 eV above the valence-band top its energy is below zero, so it would form until it had pushed the Fermi level back.", "Only the nearest neighbours are listed, so longer bonds may be left out. HSE06 often makes so wide a gap too narrow, by a few tenths of an eV or, in the widest, by over 2 eV, so levels may lie further from one edge or both than is given, and one just inside the true gap may be missed. The edges' error also passes into the formation energies of charged states, and of those with a shallow or localised carrier."], "on_the_method": {"known_error": "Twenty donors' levels were 0.15 eV from measured ones on average, but the seven deeper than 0.1 eV were 0.4 off and the worst 1.4; formation energies were 0.5 eV off for Schottky and Frenkel pairs, nearly all in halides, and a like calculation of neutral oxygen vacancies was 0.8 eV off."}}, "run_times": {"this_property": ["Our DFT code, r²SCAN single point (20 atoms, 54 k-points): 12 s on 4 vCPUs (AMD EPYC).", "Our DFT code, HSE06 single point (20 atoms, 3×3×3 k-mesh): 44 s on 16 vCPUs (AMD EPYC).", "Our DFT code, r²SCAN single point with band energies (20 atoms, 81 k-points, bands at 4 k-points): 15 s on 4 vCPUs (AMD EPYC).", "Our DFT code, r²SCAN DFPT Γ-point phonons, permittivity and Born charges with their ground state (20 atoms, 54 k-points, further k-points of its own for the field's response): 61 s on 16 vCPUs (AMD EPYC).", "pydefect, finite-size charge corrections, 19 runs: 2 to 4 s each on 4 vCPUs, summing to 45 s.", "Its runs, timed or not, include those on the perfect crystal, and any on an element, but not those behind its hull of competing phases."]}}